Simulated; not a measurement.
{"formula": "Zr3Pd7", "space_group": "C2/m", "property": "relaxed structure and formation energy", "method": {"name": "r²SCAN", "program": "dft", "known_error": "On alloys and other crystals with few anions or none in our tests, it missed measured formation enthalpies by 0.05 eV per atom and volumes by 1.5% on average. Its competing phases and elements may have used any of our builds. Put on one zero, their energies agreed within 0.13 meV per atom in nine of ten, but about one magnetic run in fifty ended in another state."}, "notes": ["A learned potential took the relaxation's first steps, and DFT finished it. No distortion of lower symmetry was looked for, except any that an order of spins or orbitals brings, so the crystal may be unstable against one.", "The hull is built from a list of measured and predicted phases of these elements, in the same method. Most of those were relaxed by a learned potential and then loosely by DFT, which in a few left the potential's cell as it was.", "In our tests the cohesive energies of 22 transition metals missed by 0.4 eV per atom on average, and a compound carries its elements' errors in proportion.", "The states at the Fermi level are averaged over about 0.1 eV.", "A label such as Zr1 counts that element's sites, in the structure's order.", "The formation energy is relative to ω-Zr (lower in r²SCAN than its usual form) and fcc Pd (ferromagnetic in r²SCAN, unlike the real metal; the moments lower that metal by about 10 meV per Pd atom).", "Our list of phases has no other structure of this formula, so none was compared."], "values": {"formation_energy_eV_per_atom": -0.757, "energy_above_hull_meV_per_atom": 60, "cohesive_energy_eV_per_atom": 5.33, "band_gap_eV": 0.0, "states_at_fermi_level_per_eV_per_atom": 0.51, "unenhanced_sommerfeld_coefficient_mJ_per_K2_per_mol_of_atoms": 1.21, "density_g_per_cm3": 10.22, "volume_Å3_per_atom": 16.55, "magnetic_order": "none", "dimensions_of_bonding": 3, "is_polar": false, "nearest_neighbours_Å": {"Zr–Pd": 2.76, "Pd–Pd": 2.83}, "neighbours": {"Zr1": "12 Pd at 2.83 to 2.87 Å [cuboctahedron]", "Zr2": "10 Pd at 2.76 to 3.02 Å and 2 Zr at 3.21 Å [cuboctahedron]", "Pd1": "4 Zr (2 at 2.76 and 2 at 2.85 Å) and 8 Pd (4 at 2.83 and 4 at 2.86 Å) [cuboctahedron]", "Pd2": "5 Zr at 2.77 to 2.92 Å and 7 Pd at 2.84 to 3.03 Å [cuboctahedron]", "Pd3": "7 Pd (1 at 2.83, 3 at 2.84 and 3 at 2.86 Å) and 5 Zr (2 at 2.85, 2 at 2.86 and 1 at 3.02 Å) [cuboctahedron]", "Pd4": "4 Zr (2 at 2.77 and 2 at 2.83 Å) and 8 Pd at 2.83 to 2.96 Å [cuboctahedron]"}, "lowest_mixture_of_other_formulas": [{"formula": "ZrPd3", "space_group": "P6_3/mmc", "share_of_atoms": 0.691, "formation_energy_eV_per_atom": -0.847, "structure_is_from": "the Materials Project"}, {"formula": "Zr7Pd10", "space_group": "Cmce", "share_of_atoms": 0.309, "formation_energy_eV_per_atom": -0.75, "structure_is_by_analogy": true}], "energy_above_that_mixture_meV_per_atom": 60}, "structure": {"cell": {"a": 14.777, "b": 4.031, "c": 5.7, "beta": 102.89}, "sites": [["Zr", "2a", 0, 0, 0], ["Zr", "4i", 0.1915, 0, 0.6285], ["Pd", "2c", 0, 0, 0.5], ["Pd", "4i", 0.1993, 0, 0.1216], ["Pd", "4i", 0.3998, 0, 0.6907], ["Pd", "4i", 0.4039, 0, 0.1953]], "relaxed_in": "r²SCAN", "before_relaxation": {"source": "a calculated one from the Alexandria database", "space_group": "C2/m", "cell": {"a": 14.901, "b": 4.061, "c": 5.753, "beta": 102.77}, "sites": [["Zr", "2a", 0, 0, 0], ["Zr", "4i", 0.1917, 0, 0.6273], ["Pd", "2c", 0, 0, 0.5], ["Pd", "4i", 0.1994, 0, 0.1201], ["Pd", "4i", 0.3994, 0, 0.6916], ["Pd", "4i", 0.4038, 0, 0.1959]]}}, "notes_on_the_results": {"notes": ["No lower state came from starting with parallel or opposed spins."]}, "run_times": {"relaxation_and_ground_state": ["The learned potential PET-MAD, first guess at the structure, which DFT may not use (10 atoms): 17 s on 4 vCPUs (AMD EPYC).", "r²SCAN single point, 4 runs (10 atoms): from 15 s (200 k-points, light settings) to 29 s (72 k-points, spin-polarised) on 4 vCPUs (Intel Xeon), summing to 91 s.", "r²SCAN single point, 9 runs: from 7 s (10 atoms, 200 k-points, spin-polarised, light settings) to 57 s (20 atoms, 100 k-points, spin-polarised, light settings) on 16 vCPUs, summing to 2.9 min.", "r²SCAN relaxation (10 atoms, 240 k-points, 5 steps): 8 s on 16 vCPUs (AMD EPYC).", "r²SCAN single point with band energies (10 atoms, 280 k-points, bands at 404 k-points): 14 s on 16 vCPUs (AMD EPYC).", "Together these used 60 vCPU-minutes."]}}